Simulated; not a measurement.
{"fragment": "H2", "formula": "H2", "covered_by": "F*, 10 in the cell, or 9.9 a nm²", "face": "RhAl(110)", "about": "Part of a network of reactions for the thermal atomic layer deposition of RhAl on itself. The slab was cut from the crystal at rev-vdW-DF2's lattice (a = 2.990 Å), and is 6.4 Å thick, with its lowest 50% of atoms held and Al and Rh outermost. In rev-vdW-DF2 it had the lowest surface energy of 8 endings of 5 low-index faces that aren't polar, each in its smallest cell, at chemical potentials midway between those of the film's equilibria with its two neighbouring solids. In rev-vdW-DF2's tests of this slab with Cl, CO and an adatom, a finer k-mesh than the energies' moved an energy of adsorption by up to 0.04 eV (2.3%), a wider cell (where the site was the same) by 0.009 eV (0.5%), and more held layers by 0.06 eV (3.7%), where the percentages are of those energies' mean size.", "method": "Plane-wave PAW DFT in our DFT code. rev-vdW-DF2 made the structures and vibrations, from starts that learned potentials proposed, and r²SCAN+rVV10, optB88-vdW and RPBE are single points on those structures. optB88-vdW is close kin to rev-vdW-DF2, so their agreement shows little. RPBE has no dispersion, so it binds large fragments too weakly, to the slab and to each other. A star marks what is adsorbed. Energies are electronic, with no zero-point energy unless they say so. PET-MAD ran with D3 dispersion. The slab is Al32Rh32, with its lowest 32 atoms held, in a cell of 1.01 nm² by 22.5 Å, with a dipole correction. Its k-mesh is 2×2 shifted for structures and 3×3 for energies, which are extrapolated from a Gaussian smearing of 0.2 eV. Each energy had a search for lower electronic states. rev-vdW-DF2's also tested for a magnet, and the other methods have spin only where it found one. In a bond or a structure the slab's atoms are marked (s) and the layer's (l), and z is from the slab's highest atom under the layer alone. Atoms count as bonded within 1.22 times the sum of their covalent radii plus 0.1 Å, and hollows of different stacking aren't told apart. Wavenumbers are with the slab held still, so by the reduced mass the stretch of a bond to one of its atoms is too low, by up to about half where that atom is much the lighter. The layer is held still too, so the stretch of a heavy atom's bond to one of its light atoms can be several times too low. The layer's copies are spectators, and whatever the equation names is added to them. Every structure has that same count, which stay whole on the slab but are arranged anew, and its energy is taken against the layer alone, as its own search arranged it, which needn't be the lowest way. What is added can squeeze the spectators into the rest of a small cell, which can cost more than on a wide face at this coverage. Only a metal atom that is added, bare or in a complex, may bond to spectators, and not if one of its ligands is their like. Any other bond to one counts as another species, and so as another step. Whether such a layer would form, or last at a process's temperature, isn't tested here.", "the_layer_alone_in_rev-vdW-DF2": {"copies_by_their_bonds": {"F to 2 Al": 6, "F to 1 Al": 3, "F to 1 Al and 1 Rh": 1}, "it_rebuilds_the_face": "It moves atoms of the slab by up to about 1.8 Å."}, "known_errors": ["Against 9 binding energies of H, O and small molecules on Ru, Rh and Ir, derived from measurements, the mean absolute error was 0.33 eV (29% of the mean size) in rev-vdW-DF2, 0.49 (43%) in r²SCAN+rVV10, 0.33 (29%) in optB88-vdW and 0.29 (25%) in RPBE. In rev-vdW-DF2, all of them were too strong. RPBE's error is mostly that of NH₃ and two alkanes, which it binds too weakly or not at all. In rev-vdW-DF2, 7 differences between them of over 0.2 eV (0.61 on average) were 25% off, and 100% had the right sign. So rev-vdW-DF2 missed our pass mark (0.2 eV and 25%, with differences under 50% off and 85% right in sign). Trends between faces are barely tested. No measured case had a halogen, a precursor or a large ligand, or was on Mo or a compound.", "That check is of clean faces. Among spectators only two values were checked, water's binding among O on Ru and CO's barrier to burning among O on Rh (with 0.44 of a layer, against the measured 0.5), and the mean absolute error was 0.18 eV (20% of the mean size) in rev-vdW-DF2, 0.33 (37%) in r²SCAN+rVV10, 0.18 (21%) in optB88-vdW and 0.27 (30%) in RPBE. These are too few for a pass.", "A lower arrangement may exist. A fragment that is no step's reactant has seldom had such a start.", "Of 161 random states and tops on covered faces, a search twice as long from another seed found one lower by over 0.1 eV for 29 (18%), by 1.12 eV at most, and only a higher one for 25. It found one for 1 of the 2 that had none.", "In 14 random cases with no spin in the narrower cells, VASP's r²SCAN+rVV10 gave the saddles' heights over their two ends within 0.008 eV of this program's on average (1.0% of their mean size), and 0.04 eV at worst."], "search": "The learned potential PET-MAD relaxed 112 starts, and then 96 changes to the lowest. The starts brought the free molecule down onto the layer or into a hole in it, or took its poses from the clean face, so a lower form may lie behind a barrier. Some were set aside, as it broke up (12 starts); it left the surface (9 starts). Another learned potential relaxed the lowest again. DFT relaxed 7 of the proposed structures.", "reaction": "H2(g) → H2*", "its_energy_eV": {"covered": {"rev-vdW-DF2": -0.57, "r²SCAN+rVV10": -0.87, "optB88-vdW": -0.43, "RPBE": -0.25, "range": "0.62 eV, 117% of their mean size (0.44 eV without RPBE)", "signs": "agree"}}, "entrance": {"about": "A rough estimate of what it costs to get through the layer. PET-MAD pressed the molecule through the layer onto the slab and lifted it off in several ways, and DFT relaxed only the highest point of the lowest one or two, with the height of its centre held and springs that keep its bonds from stretching far, which can raise it. A point whose layer then moved by over 0.8 Å is passed over, so the easiest way in may be lower. It lay 2.6 Å from the slab. That is no saddle, it includes any rearranging of the layer, and the factor has no entropy. The layer moved by up to 0.4 Å in that relaxation, so a point further in may lie higher.", "above_the_free_molecule_eV": {"r²SCAN+rVV10": -0.12, "optB88-vdW": 0.15, "RPBE": 0.31, "signs": "differ"}, "°C": [200, 300, 400], "log10_Boltzmann_factor": {"rev-vdW-DF2": [-1.1, -0.9, -0.8], "r²SCAN+rVV10": [0.0, 0.0, 0.0], "optB88-vdW": [-1.6, -1.3, -1.1], "RPBE": [-3.3, -2.7, -2.3], "range": [3.3, 2.7, 2.3], "range_without_RPBE": [1.6, 1.3, 1.1]}}, "in_rev-vdW-DF2": {"bonded": "H to 1 Rh (×2)", "bonds_to_the_slab_Å": {"H1–Rh(s)": [1.71], "H2–Rh(s)": [1.71]}, "own_bonds_Å": {"H1–H2": 0.92}, "bader_charge_e": 0.01, "bader_charges_e": {"H1": -0.0, "H2": 0.01}, "work_function_eV": {"the_layer_alone": 6.37, "with_it": 6.07}, "wavenumbers_cm-1": "279 428 504 891 1640 2407", "to_the_nearest_spectators_Å": ["H1–F(l) 2.41", "H2–F(l) 2.52", "H2–F(l) 3.02"], "structure_Å": "H1 0.00 0.00 0.02; H2 0.88 -0.24 -0.02; Rh(s) 0.36 -0.14 -1.65; F(l) -1.81 1.57 -0.24; F(l) 2.11 -2.44 0.03; F(l) 3.47 1.29 -0.25"}, "notes": ["So that value says nothing of the layer's effect, and isn't given."], "doubts": ["Some of these results are doubtful; see the notes after them."], "notes_on_the_results": {"doubts": ["H2*, with the layer, moves an atom of the slab by about 1.84 Å, so it doesn't simply lie on the face as that was cut.", "On PET-MAD 12 of 112 starts of H2* broke up, so it may split where it reaches the slab, as most of those starts put it in a ready hole in the layer. Its state is only the lowest that stayed whole."]}, "run_times": ["a search for a fragment's layers with the learned potential PET-MAD (84 atoms): 1,673 s on 16 vCPUs (AMD EPYC).", "anneals by molecular dynamics, and relaxations with a learned potential, and not DFT (74 atoms): 95 s on one shared H100.", "relaxations with a learned potential, and not DFT, 2 runs (74 to 76 atoms): 1 to 2 s each on one shared H100.", "rev-vdW-DF2 relaxation of a slab in our DFT code, 12 runs (74 to 76 atoms): 58 to 209 s each on 16 vCPUs (AMD EPYC, Intel Xeon).", "rev-vdW-DF2 single point on a slab in our DFT code, with a search for lower electronic states, 4 runs (74 to 76 atoms): 20 to 418 s each on 16 vCPUs (AMD EPYC, Intel Xeon).", "a search for a fragment's poses with the learned potential PET-MAD (66 atoms): 281 s on 16 vCPUs (Intel Xeon).", "a search for a fragment's poses among spectators with the learned potential PET-MAD (76 atoms): 1,121 s on 16 vCPUs (Intel Xeon).", "r²SCAN+rVV10 single point on a slab in our DFT code, with a search for lower electronic states, 3 runs (74 to 76 atoms): 112 to 242 s each on 16 vCPUs (AMD EPYC, Intel Xeon).", "optB88-vdW single point on a slab in our DFT code, with a search for lower electronic states, 3 runs (74 to 76 atoms): 47 to 96 s each on 16 vCPUs (AMD EPYC, Intel Xeon).", "RPBE single point on a slab in our DFT code, with a search for lower electronic states, 3 runs (74 to 76 atoms): 27 to 34 s each on 16 vCPUs (AMD EPYC).", "rev-vdW-DF2 force constants of an adsorbate by finite differences in our DFT code (76 atoms): 121 s on 16 vCPUs (Intel Xeon).", "rev-vdW-DF2 relaxation with a molecule's height held in our DFT code, with the learned potential PET-MAD choosing the steps, 2 runs (76 atoms): 91 to 143 s each on 16 vCPUs (Intel Xeon)."]}